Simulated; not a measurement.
{"formula": "Hf2ON2", "space_group": "P1", "property": "effective masses", "method": {"name": "r²SCAN without spin–orbit coupling or phonons, as the bare bands' conductivity masses, averaged over each edge's carriers at 300 K", "program": "The DFT code and BoltzTraP2 26.3.1", "known_error": "In our tests against HSE06 with spin–orbit coupling, r²SCAN's mean masses were 8% off for the electrons of 12 semiconductors and 13% off for the holes of nine, which were mostly too light."}, "notes": ["A carrier's mass is the harmonic mean over directions.", "The distance to the next band is the least at one k-point, among the states within 0.1 eV of the edge.", "Coordinates of k are in the reciprocal axes of the conventional cell.", "The remaining notes are on the crystal's structure and ground state.", "The gap in r²SCAN is typically 20 to 30% too narrow, by our tests."], "structure": {"cell": {"a": 8.697, "b": 8.698, "c": 8.706, "alpha": 109.46, "beta": 109.44, "gamma": 109.44}, "sites": [["Hf", "1a", 0, 0, 0], ["Hf", "1a", 0.0024, 0.499, 0.4997], ["Hf", "1a", 0.046, 0.751, 0.2191], ["Hf", "1a", 0.2244, 0.9703, 0.6752], ["Hf", "1a", 0.2481, 0.7062, 0.9663], ["Hf", "1a", 0.2677, 0.233, 0.4878], ["Hf", "1a", 0.2856, 0.4671, 0.2504], ["Hf", "1a", 0.4765, 0.6824, 0.7277], ["Hf", "1a", 0.5059, 0.9309, 0.4324], ["Hf", "1a", 0.5115, 0.4409, 0.9394], ["Hf", "1a", 0.55, 0.2652, 0.2307], ["Hf", "1a", 0.7222, 0.9687, 0.1861], ["Hf", "1a", 0.758, 0.7123, 0.4596], ["Hf", "1a", 0.7695, 0.224, 0.9807], ["Hf", "1a", 0.7974, 0.478, 0.7624], ["Hf", "1a", 0.977, 0.1885, 0.7184], ["O", "1a", 0.2726, 0.7725, 0.7501], ["O", "1a", 0.2906, 0.1996, 0.2319], ["O", "1a", 0.4834, 0.1662, 0.934], ["O", "1a", 0.4826, 0.9946, 0.2104], ["O", "1a", 0.5342, 0.7387, 0.5207], ["O", "1a", 0.7101, 0.1833, 0.6989], ["O", "1a", 0.9864, 0.9847, 0.2427], ["O", "1a", 0.9951, 0.9436, 0.7436], ["N", "1a", 0.0218, 0.7576, 0.9603], ["N", "1a", 0.0308, 0.4467, 0.7323], ["N", "1a", 0.0325, 0.263, 0.0029], ["N", "1a", 0.2148, 0.4504, 0.4589], ["N", "1a", 0.2243, 0.2264, 0.7104], ["N", "1a", 0.2522, 0.677, 0.2006], ["N", "1a", 0.3097, 0.9976, 0.4844], ["N", "1a", 0.4955, 0.6884, 0.9836], ["N", "1a", 0.5168, 0.488, 0.1991], ["N", "1a", 0.5309, 0.4601, 0.698], ["N", "1a", 0.7259, 0.9446, 0.9208], ["N", "1a", 0.7415, 0.4806, 0.5045], ["N", "1a", 0.7696, 0.9604, 0.4373], ["N", "1a", 0.7922, 0.4895, 0.0181], ["N", "1a", 0.7971, 0.2505, 0.2408], ["N", "1a", 0.988, 0.7128, 0.4304]], "relaxed_in": "r²SCAN", "starting_structure": "a calculated one from the Materials Project"}, "values": {"electron_mass_mₑ": 0.69, "electron_masses_by_direction_mₑ": {"at 22° from [10−1]": 0.64, "at 21° from [101]": 0.68, "at 22° from b": 0.75}, "electron_density_of_states_mass_mₑ": 0.68, "effective_density_of_conduction_states_at_300_K_per_cm3": 1.4e+19, "conduction_bottom_at": "Γ", "distance_to_the_next_conduction_band_eV": 0.63, "hole_mass_mₑ": 2.1, "hole_masses_by_direction_mₑ": {"at 5° from [101]": 1.2, "at 14° from [011]": 2.5, "at 14° from [110]": 4.2}, "hole_density_of_states_mass_mₑ": 3.0, "effective_density_of_valence_states_at_300_K_per_cm3": 1.3e+20, "valence_top_at": "near k = (0.29, 0.41, −0.32)", "distance_to_the_next_valence_band_eV": 0.11}, "ground_state": {"method": "r²SCAN", "program": "dft", "energy_above_hull_meV_per_atom": 1, "magnetic_order": "none"}, "run_times": {"this_property": ["r²SCAN single point with band energies, 6 runs (40 atoms, 3×3×3 k-mesh): from 24 s (bands at 1 k-point) to 5.0 min (bands at 320 k-points) on 16 vCPUs (AMD EPYC), summing to 17 min.", "BoltzTraP2, band interpolation and Boltzmann transport (40 atoms, 5 bands, 571 irreducible k-points): 4 s on 4 vCPUs (AMD EPYC).", "Together these used 4.7 vCPU-hours."]}}